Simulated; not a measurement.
{"formula": "BaCaGa4O8", "space_group": "Imm2", "property": "point defect", "of": {"defect": "O vacancy", "site": ["O", "4d", 0, 0.3262, 0.0786]}, "method": {"name": "HSE06 supercell at one k-point, with the atoms held where r²SCAN left them after a search in PBEsol, and corrected for its size", "program": "VASP 6.6.1, with our DFT code for the band gap and the permittivities, and pydefect 0.10.1 for the correction", "known_error": "Seven anion vacancies' levels were 0.5 eV from measured ones on average."}, "notes": ["Only the nearest neighbours are listed, so longer bonds may be left out.", "The remaining notes are on the crystal's structure and ground state.", "The gap in r²SCAN is typically 20 to 30% too narrow, by our tests."], "caution": "Some of these results are doubtful; see the notes after them.", "structure": {"cell": {"a": 8.235, "b": 9.185, "c": 5.159}, "sites": [["Ba", "2a", 0, 0, 0], ["Ca", "2b", 0, 0.5, 0.4207], ["Ga", "8e", 0.2084, 0.3325, 0.9495], ["O", "4c", 0.1925, 0, 0.5633], ["O", "4d", 0, 0.3262, 0.0786], ["O", "8e", 0.2047, 0.3345, 0.5918]], "relaxed_in": "r²SCAN", "starting_structure": "a measured one from the Crystallography Open Database"}, "values": {"host_band_gap_eV": 4.93, "stable_charges": [2, 0], "further_charges_may_be_stable": true, "transition_levels": [{"charges": "+2/0", "above_valence_band_eV": 2.73, "below_conduction_band_eV": 2.2}]}, "ground_state": {"method": "r²SCAN", "program": "our DFT code", "energy_above_hull_meV_per_atom": 0, "magnetic_order": "none"}, "notes_on_the_results": {"notes": ["Charges from +2 to 0 were calculated, in a supercell of 56 atoms whose images lie 9.7 Å apart. There, at one mean-value k-point, away from Γ, VASP relaxed ten defect structures with PBEsol, and then, with r²SCAN, the best at each charge that the defect held. A relaxation stops, often at its first step in the second functional, once it is predicted to gain under 4 meV more in the first or 8 meV in the second, and that gain is counted. One that runs out of steps may have up to 50 meV left. The size correction (after Kumagai and Oba) uses a static permittivity of 10.9 to 11.9 by axis. Of three sites it is on the one that is lowest at a charge of +2, by 0.63 and 1.09 eV in PBEsol. Its other charges were started only there, and on another site its levels may differ.", "VASP then ran HSE06 on three of the defect's structures and on the perfect cell, with the atoms held. Those are the states that were stable in r²SCAN or might become so, and the hybrid hasn't tested any other charge. The valence-band top is the perfect cell's highest level, moved by r²SCAN's step from its k-point to the true top, and the gap of 4.9 eV is HSE06's by our DFT code.", "As the Fermi level rises through the gap, the defect's charge goes from +2 to 0. (+2/0) lies 2.73 eV above the valence-band top and 2.20 eV below the conduction-band bottom. It takes more than one electron at once (negative U), and there the charge +1 lies 0.54 eV higher. No negative state was found to be stable in the gap.", "Counting from the valence-band top, the study from r²SCAN's energies, in the same gap, has (+2/0) at 2.59 eV.", "At a charge of +2, one Ga atom nearby moves 1.0 Å away from the site, and then has 4 O at 1.81 to 2.13 Å, while one other Ga atom moves 1.0 Å away from the site. At a charge of 0, its 2 nearest Ga (at first 1.84 Å away) move about 0.4 Å inwards.", "No run was made at a negative charge, since the search stops where PBEsol shows no level of the defect's own for more electrons, so such a state isn't ruled out.", "HSE06 often makes so wide a gap too narrow, by a few tenths of an eV or, in the widest, by over 2 eV, so levels may lie further from one edge or both than is given, and one just inside the true gap may be missed."]}, "run_times": {"this_property": ["Our DFT code, r²SCAN single point (14 atoms, 45 k-points): 12 s on 4 vCPUs (Intel Xeon).", "Our DFT code, HSE06 single point with band energies (14 atoms, 32 k-points, bands at 1 k-point): 92 s on 16 vCPUs (Intel Xeon).", "Our DFT code, r²SCAN single point with band energies (14 atoms, 144 k-points, bands at 4 k-points): 12 s on 4 vCPUs (AMD EPYC).", "Our DFT code, r²SCAN DFPT Γ-point phonons, permittivity and Born charges with their ground state (14 atoms, 45 k-points, further k-points of its own for the field's response): 32 s on 16 vCPUs (AMD EPYC).", "pydefect, finite-size charge corrections, 10 runs: 2 to 3 s each on 4 vCPUs, summing to 22 s.", "Its runs, timed or not, include those on the perfect crystal, and the semilocal search for the defect's structures."]}}